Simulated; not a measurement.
{"formula": "CaY2S3", "space_group": "Immm", "property": "orbital make-up of the electronic states", "method": {"name": "r²SCAN, with Löwdin's projections of the states", "program": "our DFT code", "known_error": "In our tests on 61 crystals, our DFT code and VASP agreed within 0.05 eV on a centre and 1 point on a share nine times in ten, but another choice of orbitals often changes a share by 10 to 60% of itself, and typically moves a centre by 0.1 eV, or by 0.3 for an early metal's d and 0.7 for a metal's p."}, "notes": ["Our DFT code projects the states on free atoms' orbitals, made orthogonal by Löwdin's method, and our own script averages over energy, so counts and shares are approximate.", "A shell's centre is the mean energy of the middle 80% of its filled states, over all its element's atoms, and its marks are the means around their 10% and 90% points. Its count includes its share of the bonds, so a formally empty shell has one too.", "Energies are from the Fermi level, and states are counted down to −17 eV. A shell may have gaps between its marks, so its centre is a mean and needn't be a level. Weight in a distant band can pull a mark far out, and the centre too.", "Densities of states are of both spins, and are converged to about 5%, except beside narrow peaks and in dips. Those at the Fermi level are averaged over about 0.1 eV, so beside a steep edge they take in its tail.", "The rest of the states lies in shells that aren't named, such as most elements' outer s, or in no orbital, as between the atoms. Most metals' empty p shells aren't projected on, so their neighbours' counts and shares take in part of that weight.", "The empty d shell of Ca is projected on for the shares, and not for the counts.", "The d shells of Ca and Y are wide enough to take in part of the neighbours' states, so their weight in the filled states and at the Fermi level can be too high."], "values": {"filled_shells": {"Y 4d": {"electrons_per_atom": 2.2, "centre_eV": null, "lower_mark_eV": null, "upper_mark_eV": -0.3}, "S 3p": {"electrons_per_atom": 4.9, "centre_eV": -5.29, "lower_mark_eV": -6.4, "upper_mark_eV": -4.4}}, "states_at_the_fermi_level_per_eV_per_atom": 0.34, "mean_states_per_eV_per_atom_in_ranges_from_the_fermi_level": {"−1.5 to 0 eV": 0.21, "−0.3 to 0 eV": 0.33, "0 to 0.3 eV": 0.36, "0 to 1.5 eV": 0.5}, "shares_at_the_fermi_level_percent": {"Y 4d": 73, "Ca 3d": 11, "S 3p": 9, "the rest": 7}, "states_at_the_fermi_level_per_eV_per_atom_of_its_element": {"Ca 3d": 0.22, "Y 4d": 0.74, "S 3p": 0.061}}, "structure": {"cell": {"a": 3.92, "b": 5.563, "c": 11.849}, "sites": [["Ca", "2a", 0, 0, 0], ["Y", "4i", 0, 0, 0.3352], ["S", "2d", 0.5, 0, 0.5], ["S", "4j", 0.5, 0, 0.1679]], "relaxed_in": "r²SCAN", "starting_structure": "a calculated one from the Alexandria database"}, "ground_state": {"method": "r²SCAN", "program": "our DFT code", "energy_above_hull_meV_per_atom": 17, "magnetic_order": "none"}, "notes_on_the_results": {"notes": ["Part of Y 4d lies far down, among the s bands, which pull its lower mark down to −11.8 eV, and can pull its centre too, which comes out at −4.23 eV, so neither is given as a value.", "Within 1.5 eV of the Fermi level the density of states, per eV and atom and averaged over about 0.1 eV, is highest (0.73) at the upper end of that range. Within 1.5 eV of the Fermi level it is lowest (0.076) at the lower end of that range.", "The remaining notes are on the crystal's structure and ground state.", "The crystal lies 17 meV per atom above another structure of this formula, one built by analogy with a form of CaSm₂S₃, in space group P-3m1."]}, "run_times": {"this_property": ["Our DFT code, r²SCAN single point with density of states, 2 runs (6 atoms, 10×10×10 k-mesh, 18×18×18 k-mesh for the density of states): 21 to 23 s each on 16 vCPUs (AMD EPYC).", "Of these, the runs added for the analysis of the shells (methods run: r²SCAN) used 6.1 vCPU-minutes.", "Of these, the runs added for the analysis of the Fermi level (methods run: r²SCAN) used 5.6 vCPU-minutes.", "A calculation may also rest on runs that weren't added for it."]}}